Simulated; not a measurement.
{"formula": "RbKMgH4", "space_group": "Cmcm", "property": "Bader charges", "method": {"name": "r²SCAN, with Bader's analysis of the density", "program": "our DFT code", "known_error": "In our tests on over 100 crystals, our DFT code's and VASP's mean charges of an element differed by 0.01 e in the median, and by about 0.3 e at most, in perchlorates, where our DFT code's match a calculation with all the electrons."}, "notes": ["A Bader charge is not an oxidation state: in a salt it's usually smaller, and in an alloy it also counts how the atoms share the space.", "Our own script averages the atoms' charges, and gives any maximum of the density on a bond between two like atoms of a non-metal or metalloid to those atoms.", "The remaining notes are on the crystal's structure and ground state.", "The gap in r²SCAN is typically 20 to 30% too narrow, by our tests."], "values": {"mean_charges_e": {"Rb": 0.77, "K": 0.79, "Mg": 1.65, "H": -0.8}, "mean_basin_volumes_Å3": {"Rb": 27.6, "K": 22.2, "Mg": 6.2, "H": 14.8}}, "structure": {"cell": {"a": 5.771, "b": 13.868, "c": 5.768}, "sites": [["Rb", "4c", 0, 0.1015, 0.25], ["K", "4c", 0, 0.3893, 0.25], ["Mg", "4c", 0, 0.7496, 0.25], ["H", "4c", 0, 0.6044, 0.25], ["H", "4c", 0, 0.8917, 0.25], ["H", "8d", 0.25, 0.25, 0]], "relaxed_in": "r²SCAN", "starting_structure": "a calculated one from the Alexandria database"}, "ground_state": {"method": "r²SCAN", "program": "our DFT code", "energy_above_hull_meV_per_atom": 3, "magnetic_order": "none"}, "run_times": {"this_property": ["Our DFT code, r²SCAN single point with Bader charges (14 atoms, 160 k-points): 23 s on 4 vCPUs (Intel Xeon)."]}}